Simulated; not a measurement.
{"formula": "KEuPdO3", "space_group": "C2/m", "property": "magnetic ground state among collinear orders", "method": {"name": "r²SCAN", "program": "dft", "known_error": "On compounds whose moments are Eu's in our tests, it told rightly whether a magnet has a net moment or is an antiferromagnet in 40 of 65, gave a net moment to 25 of the 51 antiferromagnets, and gave moments to all 6 that have no magnetic order. Its competing phases and elements may have used one too. Put on one zero, their energies agreed within 0.13 meV per atom in nine of ten, but about one magnetic run in fifty ended in another state."}, "notes": ["The moments are spins alone, and a site's is that within a sphere whose radius is about 0.4 of its atom's shortest bond.", "A label such as O1 counts that element's sites, in the structure's order.", "r²SCAN puts Eu's filled 4f levels too high, which narrows the gap of a compound of divalent Eu or closes it, and its volume can be 5% too small. It also binds trivalent Eu too weakly, by about 0.6 eV for each Eu atom beyond its usual error, in our test against measurement.", "Beside the open 4f shell of trivalent Ce, Eu or Yb, the gap in r²SCAN usually opens at the 4f levels, and was 4 to 8 times too narrow in our tests on five oxides."], "caution": "Some of these results are doubtful; see the notes after them.", "structure": {"cell": {"a": 13.132, "b": 3.923, "c": 7.329, "beta": 104.64}, "sites": [["K", "4i", 0.1433, 0, 0.0639], ["Eu", "4i", 0.1509, 0, 0.577], ["Pd", "4i", 0.494, 0, 0.7229], ["O", "4i", 0.0057, 0, 0.3073], ["O", "4i", 0.3323, 0, 0.6321], ["O", "4i", 0.3477, 0, 0.2223]], "relaxed_in": "r²SCAN", "starting_structure": "a measured one from the Crystallography Open Database"}, "values": {"magnetic_order": "ferromagnetic", "kind_of_order_is_decided_in_this_method": false, "net_moment_μB_per_formula_unit": 6.0, "magnetisation_T": 0.77, "site_moments_μB": {"Eu": 6.05, "Pd": -0.04, "O1": -0.06, "O2": -0.08, "O3": -0.07}, "list_of_orders": [{"order": "parallel spins", "energy_meV_per_magnetic_atom": 0}, {"order": "spins opposed in none of the Eu–Eu pairs at 3.66 Å, none at 3.84 Å and all at 6.40 Å", "energy_meV_per_magnetic_atom": 0.1}, {"order": "spins opposed in 1/4 of the Eu–Eu pairs at 3.66 Å, none at 3.84 Å and 1/4 at 6.40 Å", "energy_meV_per_magnetic_atom": 4.0}, {"order": "spins opposed in none of the Eu–Eu pairs at 3.66 Å, all at 3.84 Å and none at 6.40 Å", "energy_meV_per_magnetic_atom": 4.0}, {"order": "spins opposed in all of the Eu–Eu pairs at 3.66 Å, none at 3.84 Å and none at 6.40 Å", "energy_meV_per_magnetic_atom": 4.8}]}, "ground_state": {"method": "r²SCAN", "program": "dft", "energy_above_hull_meV_per_atom": 0}, "notes_on_the_results": {"notes": ["By their coarse meshes of k-points, the list's energies can be several meV off.", "Its Eu has a moment of about 6 μB, which marks it as trivalent, or nearly so. The real trivalent ion has no moment in its ground state, since its orbital moment, which is left out here, cancels its spin. r²SCAN also puts its one empty majority-spin 4f level at or just above the Fermi level, which closes any real gap or makes it far too narrow.", "The magnetic order is undecided, since the lowest states are too close to rank with confidence. One of them has opposed spins and no net moment, and the values are for another.", "This is the lowest state found from 13 collinear starts. The list's distances and energies, per Eu, are from rougher runs with fewer k-points, on the structure relaxed from parallel spins. With the full k-points, and relaxed only where that promised a gain, the best other state lies 0.1 meV per Eu higher. The list leaves out further states, from +4.0 up."]}}